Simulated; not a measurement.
{"formula": "Sc8IrPd2", "space_group": "C2/m", "property": "optical response and colour of a metal", "method": {"name": "r²SCAN", "program": "dft", "known_error": "In our tests on 21 metals, its reflectance near 633 nm missed the measured one by 4 percentage points in the median, but by 19 to 28 in copper, TiN and AuAl₂, and in an earlier test by 38 in VN."}, "notes": ["The spectrum is that of independent particles, without local fields or spin–orbit coupling. The free electrons' damping isn't calculated, but taken as 0.1 eV. The transitions between bands are smeared by 0.1 eV, and their lifetimes, which would smooth peaks and dips, are left out.", "A reflectance is a flat surface's at normal incidence, and the colour is that of its mirror reflection in daylight. They and ε are means over polarisations. The film is free-standing and has that mean ε, and the sunlight is AM1.5G. The sphere is far smaller than the wavelength, and a value for a range is a mean over photon energy. The dip is the lowest clear local minimum from 390 to 750 nm, and its place is only rough.", "The lowest plasmon is taken as the first energy at which ε₁ rises through zero with an ε₂ under 2, or under 5 if that zero is sharp. The strongest peak of energy loss can lie far higher. Over 8 eV ε₁ often grazes zero, so the plasmon can be many eV wide, and another zero could have counted. Its energy hasn't been tested against measurement."], "structure": {"cell": {"a": 15.895, "b": 4.765, "c": 6.384, "beta": 109.37}, "sites": [["Sc", "4i", 0.0963, 0, 0.4412], ["Sc", "4i", 0.166, 0, 0.9638], ["Sc", "4i", 0.3041, 0, 0.7036], ["Sc", "4i", 0.4705, 0, 0.2072], ["Ir", "2a", 0, 0, 0], ["Pd", "4i", 0.3182, 0, 0.3061]], "relaxed_in": "r²SCAN", "starting_structure": "a calculated one from the Alexandria database"}, "values": {"unscreened_plasma_energy_of_free_electrons_eV": 1.71, "least_unscreened_plasma_energy_over_polarisations_eV": 1.38, "polarisation_of_plasmon_and_onset": "in the direction in which the crystal conducts best", "lowest_plasmon_eV": 12.71, "interband_onset_eV": null, "reflectance_percent": {"450 nm": 40, "550 nm": 48, "633 nm": 49, "650 nm": 50}, "permittivity_at_633_nm": {"ε1": 1.1, "ε2": 16}, "dip_in_reflectance": {"wavelength_nm": 410, "reflectance_percent": 38}, "interband_ε2": {"0.5 eV": 52, "0.75 eV": 37, "1 eV": 27, "1.25 eV": 25, "1.5 eV": 22, "2 eV": 16, "3 eV": 9.8, "5 eV": 8.8}, "colour_CIELAB": {"L*": 75, "a*": -1, "b*": 8, "C*": 8}, "sunlight_absorbed_by_an_opaque_piece_percent": 49, "daylight_through_a_10_nm_film_percent": 31, "width_of_hyperbolic_range_eV": 0.0, "absorption_of_a_small_sphere_in_water_um2_per_um3": {"400 to 700 nm": 18, "700 to 1350 nm": 5.6}, "mean_interband_ε2_from_800_to_2500_nm": 31}, "ground_state": {"method": "r²SCAN", "program": "dft", "energy_above_hull_meV_per_atom": 18, "magnetic_order": "none"}, "notes_on_the_results": {"notes": ["The free electrons' plasma energy is 1.71 eV (2.0 along b, 1.7 along c and 1.4 perpendicular to the bc plane). The plasmon is given for light polarised in the direction in which the crystal conducts best. That polarisation's ε₁ first rises through zero at 0.51 eV, but with an ε₂ of 42 that is too damped to count as a plasmon. The lowest zero that is sharp, or has little loss, is the plasmon at 12.71 eV.", "Up to 8 eV, the mean ε₂ of the transitions between bands has a local peak of 13 at 4.0 eV. For light polarised in the direction in which the crystal conducts best, the ε₂ of the transitions between bands is already over 1 at 0.3 eV, the lowest energy that is looked at, so no onset is given. A clear window, in which it stays under 1 just above the plasmon, is looked for only where the plasmon lies under 5 eV.", "At 633 nm, by axis, ε is −1.4 + 16i along c, 1.7 + 17i perpendicular to the bc plane and 3.1 + 16i along b. Depending on the polarisation, the reflectance runs from 48 to 51%, a contrast of 4 points by the unrounded values.", "The absorption of a small sphere of it in water has no strong, clear peak between 0.5 and 5 eV, but rises to 61 μm² per μm³ by 5 eV. The sphere's plasmon needs ε₁ near −3.5 and a small ε₂.", "From 0.98 eV to 2.51 eV, ε₁ is negative for one polarisation and positive for another, and that is the widest of several such stretches. But to count as hyperbolic it has to be larger in size than ε₂ in both, and no such range is 0.05 eV wide. Within that stretch it comes nearest at 1.40 eV, where ε is −3.9 + 24i at 34° from c and 7.5 + 22i along b."]}, "run_times": {"this_property": ["r²SCAN single point with independent-particle optics (11 atoms, 315 k-points, 192 bands, k·p interpolation between the k-points): 80 s on 16 vCPUs (AMD EPYC)."]}}